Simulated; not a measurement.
{"formula": "AlB12H12", "space_group": "P-1", "property": "relaxed structure and formation energy", "method": {"name": "r²SCAN+rVV10", "program": "dft", "known_error": "On molecular and organic crystals with hydrogen in our tests, none with a Hubbard U, it put 14 formation energies 0.1 eV per atom below their measured enthalpies, and made volumes 5% too small, on average. Its competing phases and elements may have used any of our builds. Put on one zero, their energies agreed within 0.13 meV per atom in nine of ten, but about one magnetic run in fifty ended in another state."}, "notes": ["DFT took every step of the relaxation. No distortion of lower symmetry was looked for, except any that an order of spins or orbitals brings, so the crystal may be unstable against one.", "The hull is built from a list of measured and predicted phases of these elements, in the same method. Most of those were relaxed by a learned potential and then loosely by DFT, which in a few left the potential's cell as it was.", "The formation energy leaves out zero-point energy, which matters with so much hydrogen.", "A label such as B1 counts that element's sites, in the structure's order.", "The formation energy is relative to fcc Al, α-rhombohedral B and H₂ molecules.", "Our list of phases has no other structure of this formula, so none was compared.", "Its gap is called direct or indirect in the zone of the magnetic cell, which is twice as large as the crystal's primitive cell and folds its bands.", "r²SCAN+rVV10 can choose the wrong magnetic order, or give one to a crystal that really has none."], "caution": "Some of these results are doubtful; see the notes after them.", "structure": {"cell": {"a": 6.556, "b": 6.985, "c": 10.776, "alpha": 88.06, "beta": 88.62, "gamma": 65.98}, "sites": [["Al", "2i", 0.2294, 0.0482, 0.2536], ["B", "2i", 0.0094, 0.6001, 0.1796], ["B", "2i", 0.0501, 0.0562, 0.6643], ["B", "2i", 0.0686, 0.8231, 0.196], ["B", "2i", 0.0673, 0.6655, 0.33], ["B", "2i", 0.1432, 0.1599, 0.9055], ["B", "2i", 0.1557, 0.4122, 0.6893], ["B", "2i", 0.1823, 0.9431, 0.8087], ["B", "2i", 0.191, 0.1975, 0.5913], ["B", "2i", 0.284, 0.3061, 0.835], ["B", "2i", 0.3415, 0.9551, 0.6758], ["B", "2i", 0.3979, 0.0276, 0.8258], ["B", "2i", 0.4036, 0.1787, 0.6932], ["H", "2i", 0.0355, 0.0344, 0.3966], ["H", "2i", 0.1233, 0.1461, 0.0149], ["H", "2i", 0.1555, 0.571, 0.6457], ["H", "2i", 0.1359, 0.4504, 0.1268], ["H", "2i", 0.1867, 0.7809, 0.8496], ["H", "2i", 0.2101, 0.21, 0.4815], ["H", "2i", 0.2342, 0.5634, 0.3841], ["H", "2i", 0.2436, 0.8229, 0.1522], ["H", "2i", 0.3735, 0.3892, 0.8947], ["H", "2i", 0.4248, 0.8158, 0.3521], ["H", "2i", 0.4355, 0.0828, 0.1173], ["H", "2i", 0.5341, 0.1992, 0.3737]], "relaxed_in": "r²SCAN+rVV10", "before_relaxation": {"source": "a guess, made by putting other elements into another crystal's structure, and relaxing or resizing it with learned potentials", "space_group": "P-1", "cell": {"a": 6.498, "b": 6.87, "c": 10.709, "alpha": 88.81, "beta": 87.85, "gamma": 61.96}, "sites": [["Al", "2i", 0.2091, 0.0869, 0.2479], ["B", "2i", 0.0397, 0.5887, 0.1862], ["B", "2i", 0.0678, 0.0268, 0.671], ["B", "2i", 0.078, 0.8271, 0.1928], ["B", "2i", 0.0794, 0.6817, 0.333], ["B", "2i", 0.1272, 0.1757, 0.9084], ["B", "2i", 0.1309, 0.4099, 0.6837], ["B", "2i", 0.1977, 0.934, 0.8183], ["B", "2i", 0.1994, 0.1714, 0.5923], ["B", "2i", 0.2606, 0.3212, 0.8321], ["B", "2i", 0.3689, 0.9326, 0.6853], ["B", "2i", 0.4032, 0.0301, 0.8318], ["B", "2i", 0.4057, 0.1725, 0.6936], ["H", "2i", 0.0044, 0.0771, 0.3875], ["H", "2i", 0.0994, 0.1763, 0.0189], ["H", "2i", 0.1035, 0.5814, 0.6397], ["H", "2i", 0.1835, 0.4141, 0.1454], ["H", "2i", 0.2143, 0.7684, 0.8638], ["H", "2i", 0.2282, 0.1703, 0.482], ["H", "2i", 0.2496, 0.5845, 0.3918], ["H", "2i", 0.2526, 0.828, 0.149], ["H", "2i", 0.3336, 0.4198, 0.8898], ["H", "2i", 0.4186, 0.8285, 0.3499], ["H", "2i", 0.4225, 0.0721, 0.1083], ["H", "2i", 0.4807, 0.2338, 0.3576]]}}, "values": {"formation_energy_eV_per_atom": -0.134, "energy_above_hull_meV_per_atom": 0, "cohesive_energy_eV_per_atom": 4.43, "band_gap_eV": 1.71, "gap_is_direct": false, "least_direct_gap_eV": 1.76, "density_g_per_cm3": 1.24, "volume_Å3_per_atom": 9.01, "magnetic_order": "antiferromagnetic", "kind_of_order_is_decided_in_this_method": false, "net_moment_μB_per_formula_unit": 0.0, "dimensions_of_bonding": 1, "is_polar": false, "nearest_neighbours_Å": {"B–H": 1.19, "Al–H": 1.91}, "neighbours": {"Al": "4 H at 1.91 to 2.05 Å [AlH₄, with angles of 77 to 174°]", "B1, B2, B3, B4, B5, B6, B7, B8, B9, B10, B11 and B12": "1 H at 1.19 to 1.23 Å and 5 B at 1.75 to 1.80 Å", "H1, H8, H10 and H11": "1 B at 1.22 to 1.23 Å and 1 Al at 1.91 to 2.05 Å", "H2, H3, H4, H5, H6, H7, H9 and H12": "1 B at 1.19 Å"}, "lowest_mixture_of_other_formulas": [{"formula": "B14H16", "space_group": "C2/c", "share_of_atoms": 0.837, "formation_energy_eV_per_atom": -0.097, "structure_is_by_analogy": true}, {"formula": "Al23B50", "space_group": "P-1", "share_of_atoms": 0.118, "formation_energy_eV_per_atom": -0.071, "structure_is_from": "the Materials Project"}, {"formula": "Al(BH4)3", "space_group": "Pna2_1", "share_of_atoms": 0.045, "formation_energy_eV_per_atom": -0.098, "structure_is_from": "the Materials Project"}], "energy_above_that_mixture_meV_per_atom": -40, "lower_form_from_a_second_start": {"space_group": "P-1", "cell": {"a": 6.433, "b": 6.846, "c": 11.24, "alpha": 80.85, "beta": 83.47, "gamma": 63.82}, "sites": [["Al", "2i", 0.0494, -0.1546, 0.4358], ["B", "2i", -0.0657, 0.4895, 0.2171], ["B", "2i", 0.1385, 0.0879, 0.7299], ["B", "2i", -0.0197, 0.7274, 0.1601], ["B", "2i", 0.0061, 0.626, 0.3164], ["B", "2i", 0.2545, 0.3032, 0.8889], ["B", "2i", 0.2095, 0.4668, 0.6388], ["B", "2i", 0.2983, 1.0409, 0.8563], ["B", "2i", 0.2558, 0.2087, 0.6032], ["B", "2i", 0.3713, 0.4264, 0.7643], ["B", "2i", 0.4421, 1.0004, 0.7094], ["B", "2i", 0.5146, 0.1354, 0.8095], ["B", "2i", 0.483, 0.2398, 0.6563], ["H", "2i", -0.0491, 0.0311, 0.2867], ["H", "2i", -0.1463, 0.2835, -0.0987], ["H", "2i", 0.186, 0.6189, 0.5598], ["H", "2i", 0.0671, 0.3113, 0.1955], ["H", "2i", 0.4547, 0.5467, 0.7741], ["H", "2i", 0.2483, 0.1784, 0.5005], ["H", "2i", 0.1892, 0.55, 0.3659], ["H", "2i", 0.3014, 0.9486, 0.1477], ["H", "2i", 0.2558, 0.3379, 0.9887], ["H", "2i", 0.3635, 0.7639, 0.4208], ["H", "2i", 0.6736, 0.1122, 0.0705], ["H", "2i", 0.4318, 0.1747, 0.3196]]}}, "notes_on_the_results": {"notes": ["A second start reached a lower form with another magnetic state, so the kind of order isn't decided.", "The strongest bonds, judged by their lengths, form chains, and the shortest contact between those is H–H at 2.22 Å. Between atoms other than H it is Al–B at 3.59 Å.", "Started from a learned potential's guess instead, DFT relaxes the crystal into another form, with space group P-1 and 8.76 Å³ per atom, which is 27 meV per atom lower, and which the energy above the hull doesn't count. That form has no moments.", "Neighbours in that form: Al has 5 H at 1.84 to 2.06 Å and 1 Al at 2.56 Å. B1, B2, B3, B4, B5, B6, B7, B8, B9, B10, B11 and B12 have 1 H at 1.18 to 1.23 Å and 5 B at 1.75 to 1.80 Å. H1, H3, H6 and H7 have 1 B at 1.22 to 1.23 Å and 1 Al at 1.87 to 2.06 Å. H2, H4, H5, H8, H9, H11 and H12 have 1 B at 1.18 to 1.19 Å. H10 has 1 B at 1.23 Å and 1 Al at 1.84 Å. The shortest Al–B distance is 2.21 Å.", "In that form the strongest bonds, judged by their lengths, form layers, and the shortest contact between those is H–H at 2.51 Å. Between atoms other than H it is B–B at 3.91 Å.", "The other values and the later notes are of the crystal, and not of that form.", "The relaxed crystal is itself among the listed phases, one built by analogy with a form of CaB₁₂H₁₂.", "Where a spin is spread over several atoms, as here, the gap in r²SCAN+rVV10 was typically about half of HSE06's in our tests."]}, "run_times": {"relaxation_and_ground_state": ["The learned potential PET-MAD, first guess at the structure, which DFT may not use (50 atoms): 32 s on 4 vCPUs (Intel Xeon).", "r²SCAN+rVV10 single point, 35 runs: from 6 s (50 atoms, 18 k-points, light settings) to 54 s (100 atoms, 40 k-points, spin-polarised, light settings) on 16 vCPUs, summing to 8.1 min.", "r²SCAN+rVV10 relaxation, 12 runs: from 9 s (50 atoms, 18 k-points, spin-polarised, 2 steps) to 77 s (50 atoms, 60 k-points, spin-polarised, 15 steps) on 16 vCPUs (AMD EPYC), summing to 5.5 min.", "r²SCAN+rVV10 single point with band energies, 2 runs (100 atoms, 45 k-points, spin-polarised): 53 s (bands at 30 k-points) and 2.3 min (bands at 65 k-points) on 16 vCPUs.", "Together these used 4.5 vCPU-hours."]}}